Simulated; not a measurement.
{"step": "Ta((CH3)3CNH)(NH)* → Ta((CH3)3CNH2)N*", "face": "ε-TaN(10-11)", "about": "Part of a network of reactions for the thermal atomic layer deposition of TaN on itself. The slab was cut from the crystal at rev-vdW-DF2's lattice (a = 5.210, c = 2.913 Å), and is 9.2 Å thick, with its lowest 58% of atoms held and N outermost. In rev-vdW-DF2 it had the lowest surface energy of 12 endings with the film's own formula, of 4 low-index faces that aren't polar, each in its smallest cell. In rev-vdW-DF2's tests of this slab with Cl, CO and an adatom, a finer k-mesh than the energies' moved an energy of adsorption by up to 0.02 eV (0.7%), a wider cell (where the site was the same) by 0.006 eV (0.3%), and more held layers by 0.03 eV (1.1%), where the percentages are of those energies' mean size. Vibrations are taken on a rigid slab, so by the reduced mass the stretch of a bond to one of its N, other than H's, can be a quarter or more too low. The film is taken to be this form of the crystal, though it may grow in another, or be amorphous.", "method": "Plane-wave PAW DFT in our DFT code. rev-vdW-DF2 made the structures and vibrations, from starts that learned potentials proposed, and r²SCAN+rVV10, optB88-vdW and RPBE are single points on those structures. optB88-vdW is close kin to rev-vdW-DF2, so their agreement shows little, and RPBE has no dispersion, so it binds large fragments too weakly. A star marks what is adsorbed. Each fragment is alone in its cell on a clean face, where a film that grows is crowded and rough. Energies are electronic, with no zero-point energy unless they say so. The slab is Ta48N48, with its lowest 56 atoms held, in a cell of 1.12 nm² by 27.5 Å, with a dipole correction. Its k-mesh is 2×2 shifted for structures and 3×3 shifted for energies, which are extrapolated from a Gaussian smearing of 0.2 eV. Each energy had a search for lower electronic states. rev-vdW-DF2's also tested for a magnet, and the other methods have spin only where it found one. Wavenumbers are with the slab held still, so by the reduced mass the stretch of a bond to one of its atoms is too low, by up to about half where that atom is much the lighter. Reactants and products are each at their lowest found, and apart, from runs that aren't among those timed here. Atoms count as bonded within 1.22 times the sum of their covalent radii plus 0.1 Å, and hollows of different stacking aren't told apart.", "search": "The learned potential PET-MAD began 18 scans and 40 guesses with the bonds half made, and refined the lowest, which it also tried at 24 other places. Another learned potential climbed from 32 copies of the lowest tops. DFT tried 3 of the lowest paths, and a lower one may exist. Moves between sites and conformers are taken to be faster than the step. One calculator jumped between all these structures, which is the likely cause of any warning on its trajectory's energy.", "known_errors": ["Against 15 barriers of small molecules on Ru, Rh, Ir and NiAl, derived from measurements (three are those of functionals that match molecular beams, one of them RPBE), the mean absolute error was 0.41 eV (46% of the mean size) in rev-vdW-DF2, 0.50 (55%) in r²SCAN+rVV10, 0.35 (39%) in optB88-vdW and 0.16 (18%) in RPBE. On average rev-vdW-DF2 put the 7 from the gas 0.56 eV (77%) too low, the 5 splittings on the surface 0.29 eV (31%) too low and the 3 recombinations 0.28 eV (22%) too high. In rev-vdW-DF2, 29 differences between them of over 0.2 eV (0.87 on average) were 58% off, and 86% had the right sign. So rev-vdW-DF2 missed our pass mark (0.2 eV and 25%, with differences under 50% off and 85% right in sign). RPBE met it. Trends between faces are barely tested. No measured case had a halogen, a precursor or a large ligand, or was on Mo or a silicide.", "In all 26 whole reactions that were checked against tabulated enthalpies (of metal halides, carbonyls and RuO₄), all four methods put the way from the gaseous precursor to the film too far uphill, by a mean 1.6 to 1.9 eV a molecule (47% to 57% of the mean size). Their spread doesn't show this error, and how it's shared among the steps is unknown.", "A random 162 steps were searched again on PET-MAD alone, about three times as hard and from another seed. In rev-vdW-DF2 its top was over 0.1 eV lower (about 14% of a typical barrier) in 24, and that much higher in 11. Only 10 of the lower ones were converged saddles that lead to the products, and those were at most 0.5 eV lower.", "As a test of the program alone, VASP made r²SCAN+rVV10 single points on the same structures for 1099 steps of smaller fragments without spin. Its barriers differed from our DFT code's by a mean 0.004 eV (0.6% of their mean size), and by at most 0.03."], "outcome": "The top is a saddle that was converged on DFT's forces, with a negative curvature along its mode. DFT relaxations from its two sides gave the structures before and after it. Those could stop at 0.05 eV/Å, so either may be a shelf and no true minimum.", "top_above_the_reactants_eV": {"rev-vdW-DF2": 1.7, "r²SCAN+rVV10": 1.81, "optB88-vdW": 1.86, "RPBE": 1.53, "range": "0.33 eV, 19% of their mean size (0.16 eV without RPBE)"}, "reaction_energy_eV": {"rev-vdW-DF2": 0.44, "r²SCAN+rVV10": 0.45, "optB88-vdW": 0.47, "RPBE": 0.23, "range": "0.24 eV, 60% of their mean size (0.03 eV without RPBE)", "signs": "agree"}, "rates": {"about": "By transition-state theory, at kT/h over the highest in free energy of the top and the two sides, with no tunnelling, diffusion or count of equivalent paths. Where two fragments meet, a constant is per site, and is to be multiplied by both coverages. The adsorbate's atoms vibrate harmonically on a rigid slab, with imaginary modes and those under 50 cm⁻¹ raised to that, which understates the entropy of what is loosely bound.", "°C": [200, 300, 400], "forward": {"rev-vdW-DF2_zero_point_change_to_the_top_eV": -0.11, "rev-vdW-DF2_prefactor_over_the_top_at_300_°C_per_s": "8.9e+12", "log10_rate_constant_per_s": {"rev-vdW-DF2": [-4.0, -1.0, 1.1], "r²SCAN+rVV10": [-5.1, -1.9, 0.3], "optB88-vdW": [-5.7, -2.4, -0.1], "RPBE": [-2.2, 0.5, 2.3], "range": [3.5, 2.9, 2.4], "range_without_RPBE": [1.7, 1.4, 1.2]}}, "backward": {"rev-vdW-DF2_zero_point_change_to_the_top_eV": -0.18, "rev-vdW-DF2_prefactor_over_the_top_at_300_°C_per_s": "6.3e+12", "log10_rate_constant_per_s": {"rev-vdW-DF2": [1.2, 3.3, 4.8], "r²SCAN+rVV10": [0.2, 2.4, 4.0], "optB88-vdW": [-0.1, 2.2, 3.8], "RPBE": [0.8, 2.9, 4.4], "range": [1.3, 1.1, 1.0], "range_without_RPBE": [1.3, 1.1, 1.0]}}}, "in_rev-vdW-DF2": {"apart": {"Ta((CH3)3CNH)(NH)*": "Ta to 1 N and 4 Ta; N to 1 Ta (×2)", "Ta((CH3)3CNH2)N*": "Ta to 1 N and 4 Ta; N to 2 Ta"}, "along_the_path": {"before": {"eV_against_the_top_on_the_structures_mesh": -1.31, "parting_N17–H18_Å": 1.04, "forming_N15–H18_Å": 3.54, "bonded": "Ta to 2 N and 4 Ta; N to 2 Ta"}, "top": {"eV_against_the_top_on_the_structures_mesh": 0.0, "parting_N17–H18_Å": 1.31, "forming_N15–H18_Å": 1.37, "bonded": "Ta to 2 N and 4 Ta; N to 2 Ta"}, "after": {"eV_against_the_top_on_the_structures_mesh": -0.84, "parting_N17–H18_Å": 2.83, "forming_N15–H18_Å": 1.03, "bonded": "Ta to 2 N and 4 Ta; N to 2 Ta"}}, "at_the_top": {"bonds_to_the_slab_Å": {"Ta1–N(s)": [1.99, 2.09], "Ta1–Ta(s)": [2.75, 2.97, 3.17, 3.35], "N17–Ta(s)": [2.08, 2.14]}, "own_bonds_Å": {"C2–C6": 1.53, "C6–C7": 1.53, "C6–C11": 1.53, "Ta1–N15": 2.15, "C6–N15": 1.49, "Ta1–N17": 2.14, "Ta1–H18": 2.11, "N17–H18": 1.31}, "bader_charge_e": 0.03, "bader_charges_e": {"Ta1": 1.57, "C2": -0.0, "C6": 0.35, "C7": 0.02, "C11": 0.02, "N15": -1.18, "N17": -1.49}, "work_function_eV": {"clean": 4.28, "with_it": 3.42}, "d_band_centre_of_the_bonded_atoms_when_clean_eV": 0.92, "largest_move_of_a_slab_atom_Å": 0.19, "wavenumbers_cm-1": "1447i 26 33 49 93 106 158 172 182 233 247 264 285 289 344 362 431 445 524 539 576 639 763 898 904 932 935 1000 1018 1120 1186 1206 1250 1334 1348 1354 1383 1425 1429 1431 1451 1454 1461 1545 2914 2930 2935 2984 2997 3002 3004 3009 3014 3339", "structure_Å": "Ta1 0.00 0.00 1.00; C2 0.64 2.66 3.22; H3 1.04 3.36 3.96; H4 0.08 3.23 2.46; H5 1.49 2.16 2.73; C6 -0.27 1.63 3.91; C7 -1.46 2.35 4.56; H8 -2.03 2.91 3.81; H9 -1.12 3.05 5.34; H10 -2.14 1.62 5.03; C11 0.52 0.85 4.96; H12 1.38 0.34 4.50; H13 0.91 1.52 5.75; H14 -0.11 0.09 5.45; N15 -0.77 0.69 2.88; H16 -1.42 0.01 3.32; N17 -1.70 1.22 0.55; H18 -1.51 1.20 1.85; Ta(s) -1.54 0.11 -1.28; Ta(s) 0.49 -2.52 -0.87; Ta(s) 0.45 2.74 -0.88; N(s) 0.51 0.68 -0.91; Ta(s) 2.58 0.08 -0.46; N(s) -1.02 -1.50 0.19; Ta(s) -2.67 2.74 -0.50"}}, "run_times": ["a search for a fragment's poses with the learned potential PET-MAD (114 atoms): 961 s on 16 vCPUs (Intel Xeon).", "a search for a step's saddles with the learned potential PET-MAD (114 atoms): 675 s on 16 vCPUs (AMD EPYC).", "rev-vdW-DF2 search for a saddle and its ends in our DFT code, with the learned potential PET-MAD choosing the steps, 2 runs (114 atoms): 1,327 to 1,607 s each on 16 vCPUs (AMD EPYC, Intel Xeon).", "rev-vdW-DF2 relaxation of a slab in our DFT code (96 atoms): 72 s on 16 vCPUs (AMD EPYC).", "rev-vdW-DF2 single point on a slab in our DFT code, with a search for lower electronic states, 3 runs (96 to 114 atoms): 88 to 2,076 s each on 16 vCPUs (AMD EPYC, Intel Xeon).", "r²SCAN+rVV10 single point on a slab in our DFT code, with a search for lower electronic states, 2 runs (96 to 114 atoms): 280 to 1,237 s each on 16 vCPUs (AMD EPYC, Intel Xeon).", "optB88-vdW single point on a slab in our DFT code, with a search for lower electronic states, 2 runs (96 to 114 atoms): 127 to 407 s each on 16 vCPUs (Intel Xeon).", "RPBE single point on a slab in our DFT code, with a search for lower electronic states, 2 runs (96 to 114 atoms): 103 to 173 s each on 16 vCPUs (Intel Xeon).", "searches for saddles and their ends with a learned potential, and not DFT (114 atoms): 38 s on one shared H100.", "rev-vdW-DF2 force constants of an adsorbate by finite differences in our DFT code, 3 runs (114 atoms): 1,046 to 1,779 s each on 16 vCPUs (AMD EPYC, Intel Xeon)."]}